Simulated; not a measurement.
{"material": "amorphous Ta₃₁Ti₃₁Bi₁₇Te₂₁ oxide", "nominal_atomic_percent": {"Bi": 5.54, "O": 67.43, "Ta": 10.1, "Te": 6.84, "Ti": 10.1}, "how_its_cells_were_made": "The learned potential PET-MAD-S 1.6 cooled 6 melts of about 102 atoms (starting temperature 4100 to 4400 K) at 90 to 97 K/ps, with its pressure corrected to DFT's, to 45% of their starting temperature, and then to 300 K in a few ps. VASP, in r²SCAN+rVV10 without spin, then relaxed each glass's atoms and volume at 0 K. Springs kept the hot anions from pairing. So fast a quench leaves more disorder than a real glass has, and the composition may really crystallise or unmix.", "cell": "Number 6 of 6. One cell's values scatter about the glass's.", "atoms_in_the_cell": {"Bi": 6, "O": 68, "Ta": 10, "Te": 7, "Ti": 10}, "structure": {"method": "A learned potential's quench, last relaxed in r²SCAN+rVV10 by our DFT code.", "cubic_cell_side_angstrom": 11.318, "positions_angstrom": {"Bi": [[1.39, 8.68, 4.05], [3.64, 3.5, 10.62], [10.52, 11.01, 2.32], [5.62, 0.68, 0.15], [2.27, 0.54, 6.64], [9.28, 2.98, 0.74]], "O": [[2.99, 7.09, 2.12], [10.83, 1.4, 0.35], [10.77, 4.88, 4.97], [1.49, 4.67, 6.61], [9.85, 5.8, 9.48], [6.23, 10.7, 2.57], [5.17, 2.65, 0.38], [3.16, 9.76, 3.08], [9.46, 2.56, 5.11], [5.37, 8.27, 2.88], [4.12, 0.29, 9.77], [1.09, 5.08, 9.35], [11.32, 8.63, 6.38], [9.8, 1.05, 8.82], [3.89, 0.43, 1.73], [0.24, 1.03, 6.49], [9.26, 11.0, 6.42], [7.45, 10.2, 10.06], [3.02, 4.43, 1.17], [0.87, 6.17, 0.42], [7.81, 5.51, 0.43], [1.39, 0.72, 2.36], [0.54, 3.98, 2.3], [10.54, 3.31, 7.55], [9.61, 2.35, 2.79], [4.82, 5.93, 5.15], [2.16, 9.87, 5.96], [7.44, 3.33, 2.15], [2.37, 7.19, 6.23], [0.9, 7.86, 8.92], [7.16, 4.54, 4.24], [3.35, 0.96, 4.3], [3.32, 9.43, 0.15], [0.45, 6.74, 3.03], [4.29, 5.63, 10.43], [5.21, 3.31, 8.95], [3.2, 9.07, 8.39], [5.1, 1.47, 6.83], [3.93, 5.25, 7.64], [7.98, 7.58, 9.88], [9.9, 10.5, 10.51], [9.76, 7.25, 4.63], [5.22, 10.7, 5.12], [6.52, 5.76, 8.71], [7.87, 1.95, 7.07], [1.02, 2.46, 4.39], [10.8, 9.85, 4.18], [8.15, 1.2, 0.31], [1.52, 11.09, 11.1], [8.1, 9.41, 4.35], [6.88, 1.47, 4.53], [5.48, 5.67, 2.0], [8.07, 3.79, 9.57], [8.91, 9.55, 1.71], [0.76, 2.24, 9.5], [2.36, 5.25, 3.88], [0.82, 9.59, 1.96], [8.88, 7.9, 6.77], [3.66, 3.57, 5.59], [2.72, 2.77, 7.97], [10.26, 7.93, 11.06], [6.99, 8.5, 0.79], [6.2, 3.98, 6.69], [8.57, 5.11, 6.54], [7.7, 7.01, 2.92], [9.42, 5.05, 2.68], [1.37, 10.99, 8.65], [6.87, 1.31, 9.33]], "Ta": [[0.06, 6.71, 10.12], [3.01, 5.39, 5.58], [0.99, 3.71, 8.15], [2.88, 10.28, 9.78], [9.56, 9.31, 5.68], [7.19, 9.05, 2.68], [1.76, 5.47, 1.98], [0.06, 0.61, 10.06], [8.57, 8.94, 11.02], [9.83, 1.67, 6.83]], "Te": [[4.77, 6.45, 8.83], [10.06, 6.2, 6.33], [9.88, 6.88, 2.71], [4.7, 7.31, 1.39], [6.5, 0.43, 6.12], [2.4, 2.12, 3.14], [6.65, 5.58, 5.79]], "Ti": [[4.52, 10.92, 3.42], [4.38, 3.19, 7.21], [6.96, 2.96, 8.49], [8.37, 0.43, 9.97], [1.68, 8.52, 7.23], [2.39, 10.5, 1.44], [7.97, 2.79, 3.89], [8.04, 5.73, 9.94], [10.87, 3.54, 3.83], [7.24, 5.26, 2.2]]}}, "density": {"method": "The volume that VASP's r²SCAN+rVV10 gave after the learned potential's quench.", "known_error": "It was 4% from the measured density (root mean square) in 45 oxide glasses and dense films.", "g_per_cm3": 6.33}, "thermal_conductivity": {"method": "Calculated by the harmonic theory of Allen and Feldman, in r²SCAN+rVV10 without spin, by our plane-wave PAW DFT code. That relaxed the cell's atoms again at its volume, to 0.003 eV/Å, and found its force constants by perturbation theory, at 500 eV and Γ. They were interpolated to 4×4×4 wavevectors, with the long-ranged forces of the Born charges. A mode's diffusivity sums its couplings to the others by the heat flux, and we gave that sum's delta function a Gaussian's standard deviation of 1 meV, which is four spacings of the lower half of the modes. The modes have Bose–Einstein statistics, and the structure is frozen at every temperature. Anharmonicity, the long free paths of sound waves, any electrons' heat and a film's interfaces are left out.", "known_error": "It usually reads low, and it failed its check on films. For about 55 bulk oxide glasses at room temperature, it gave a median 0.8 of the measured value, and 0.65 to 1.1 for eight in ten. About a quarter of those were measured as diffusivities, which we multiplied by our own heat capacities. For 19 oxide and nitride films the median was 0.8 too, but that range was 0.5 to 1.6, and it predicted the changes between one laboratory's films no better than assuming none. In–Zn and In–Ga–Zn oxides read 0.45 to 0.75, and no oxide of Hf or Zr could be checked. Other temperatures are nearly unchecked, and the cold values can be much lower still, as Si₃N₄'s was at 100 K.", "at_300_k_w_per_m_k": 0.654, "along_x_y_and_z_at_300_k_w_per_m_k": [0.714, 0.56, 0.688], "by_temperature_w_per_m_k": {"100 K": 0.338, "150 K": 0.459, "200 K": 0.546, "250 K": 0.608, "300 K": 0.654, "400 K": 0.712, "500 K": 0.745, "600 K": 0.766}}, "dielectric_response": {"method": "Perturbation theory in r²SCAN+rVV10 by our DFT code, on a shifted 2×2×2 mesh, with the ions' part from the harmonic modes at Γ. One soft mode can dominate that part in a cell.", "known_error": "These weren't themselves checked against measurements. In 356 oxide cells both constants were a median 2% above those of a method in VASP, whose static constant erred by about 25% against measured oxides. That one was 1.6 to 1.8 times too high for five of nine films with much La or Zr, and only 0.4 to 0.6 of the four highest measured constants, those of Nb₂O₅, SrTa₂O₆, LaLuO₃ and a bismuth borate.", "electronic_dielectric_constant": 4.75, "static_dielectric_constant": 26.6, "mean_born_charges_e": {"Bi": 4.39, "O": -2.53, "Ta": 6.53, "Te": 4.25, "Ti": 5.08}}, "run_times": ["r²SCAN+rVV10 relaxation, perturbation theory with a field and Allen–Feldman sums in our DFT code (101 atoms): 657 s on 16 vCPUs (AMD EPYC)."]}